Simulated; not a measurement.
{"formula": "In2ZrS3", "space_group": "P2_1/m", "property": "spin–orbit splittings at the band edges", "method": {"name": "r²SCAN with spin–orbit coupling", "program": "dft", "known_error": "In our tests on 11 semiconductors with no atom heavier than tellurium, r²SCAN's split-off energies were typically 5% under the measured ones (in Carrier and Wei, arXiv:cond-mat/0403409), while its gaps are usually too narrow, and its spin splittings have had only one test against measurement (Sakano et al., arXiv:1205.3005)."}, "notes": ["The bands, and so the gap, were made self-consistent with spin–orbit coupling, with no atom moved.", "The crystal has an inversion, which with time reversal keeps every level twofold, so no band's spins are split.", "Coordinates of k are in the reciprocal axes of the conventional cell."], "caution": "The crystal's structure or ground state is in some doubt; see the notes after the results.", "values": {"r²SCAN_gap_without_the_coupling_eV": 0.22, "r²SCAN_gap_with_the_coupling_eV": 0.21, "valence_top_at": "near k = (0.25, 0, −0.54)", "conduction_bottom_at": "near k = (0.49, 0.47, −0.5)", "valence_spin_splitting_meV": 0, "valence_spin_splitting_coefficient_α_eV_Å": 0, "conduction_spin_splitting_meV": 0, "conduction_spin_splitting_coefficient_α_eV_Å": 0}, "structure": {"cell": {"a": 8.875, "b": 3.709, "c": 9.068, "beta": 99.95}, "sites": [["In", "2e", -0.0043, 0.25, 0.1807], ["In", "2e", 0.751, 0.25, 0.5501], ["Zr", "2e", 0.4094, 0.25, 0.8257], ["S", "2e", 0.1516, 0.25, 0.6613], ["S", "2e", 0.4959, 0.25, 0.3281], ["S", "2e", 0.6767, 0.25, 0.0057]], "relaxed_in": "r²SCAN+rVV10", "starting_structure": "a guess, made by putting other elements into another crystal's structure, and relaxing or resizing it with learned potentials"}, "ground_state": {"method": "r²SCAN+rVV10", "program": "dft", "energy_above_hull_meV_per_atom": 32, "magnetic_order": "none"}, "notes_on_the_results": {"notes": ["Without the coupling, neither edge is a threefold level that lies clear of the other bands, so no split-off energy is given.", "The remaining notes are on the crystal's structure and ground state.", "The crystal's relaxation moved far from the starting structure.", "In r²SCAN+rVV10, a gap as narrow as this crystal's is often half the real one, or less."]}, "run_times": {"this_property": ["r²SCAN single point, 2 runs (12 atoms): 8 s (36 k-points) and 18 s (150 k-points) on 4 vCPUs (AMD EPYC).", "r²SCAN single point with band energies, 3 runs (12 atoms, 84 k-points): from 8 s (bands at 65 k-points) to 15 s (bands at 148 k-points) on 16 vCPUs (AMD EPYC), summing to 31 s.", "r²SCAN+SOC single point with band energies (12 atoms, 48 k-points, with a search for the band edges over many further k-points): 15 s on 16 vCPUs (AMD EPYC).", "Together these used 14 vCPU-minutes."]}}